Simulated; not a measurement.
{"material": "A free film of polar orthorhombic (Pca2₁) Hf0.5Zr0.5O2 with (101) faces, 12 layers of cations thick, in a 1×2 cell, at its crystal's own lattice, with 1 × (O²⁻ added on the polarisation's positive face and O²⁻ taken off on its negative one) in the cell", "series": ["A free film of polar orthorhombic (Pca2₁) Hf0.5Zr0.5O2 with (101) faces, in a 1×2 cell, at its crystal's own lattice, with 1 × (O²⁻ added on the polarisation's positive face and O²⁻ taken off on its negative one) in the cell. What changes is the thickness.", "A free film of a compound in the phase polar orthorhombic (Pca2₁) with (101) faces, 12 layers of cations thick, in a 1×2 cell, at its crystal's own lattice, with 1 × (O²⁻ added on the polarisation's positive face and O²⁻ taken off on its negative one) in the cell. What changes is the compound."], "method": "Plane-wave PAW DFT in VASP 6.6.1, with static nuclei and a 600 eV cutoff, on a neutral periodic film of Zr24Hf24O96 with 14 Å of vacuum and a dipole correction. It was cut from the crystal's r²SCAN+rVV10 structure (indexed on a cell of 5.248, 5.039 and 5.061 Å at 90.0°, 90.2° and 90.0°), with a face of 5.039 × 14.608 Å at 90.0°. Hf and Zr fill alternate planes, which cross the film. Energies are on a 2×1 k-mesh that is shifted off Γ. Levels are on a 2×1 one with Γ, which can miss a band's edge, and so are HSE06's energies, as differences from r²SCAN+rVV10's. One-shot HSE06 is HSE06's energy and levels on r²SCAN+rVV10's orbitals, without self-consistency. There is no vibrational energy, substrate or electrode. The learned potential PET-MAD, with an electrostatic term of ours, relaxed 738 arrangements of a face on 1 cut of the crystal, with the inside held, and then 30 whole films. It also relaxed 6 starts made from the forms that like films take at another thickness or strain, in a smaller cell or in a like compound, or from its own with Hf and Zr exchanged. This film comes from such a start. With steps from PET-MAD, r²SCAN+rVV10 relaxed 5 structures, and this is the lowest that keeps the phase. The others ended +0.03, +0.05, +0.05 and +0.12 eV from it. No larger cell was searched, and no other phase unless this film or a like one fell into it. Its cations were cut only as they can be in the face's smallest cell. Every atom was free, with no symmetry. The other functionals' values are single points on that structure and on its crystal's. By our own marks, a film keeps its phase if at most a twentieth of its middle layers' bonds break, as few are new, and as vectors they lie within 0.35 Å of the crystal's on average. A bond that moves by over 1.2 Å counts as broken.", "known_errors": ["We have no measured energy for this sort of ending.", "The crystals' ionisation energies in HSE06, one-shot or self-consistent, against 9 from photoemission on oxides and GaN: 7% off on average (our mark is 10%), and 3 are too large in size; the changes between them are 71% off (mark 50%), and 24 of 27 go the right way. This missed our marks.", "A search with twice the effort, from another seed, found a lower form, by over 0.02 J/m², in 3 of 34 films with an ending or moved ions that keep their phase. The largest gain was 0.09 J/m², or 8% of their mean surface energy.", "The records give the forms so found, but a film with no such start may have missed as much.", "In PBEsol, Quantum ESPRESSO's energies for each area differ from VASP's by 1.1% on average, in 82 of our bare films.", "On average over the 306 of our bare Hf0.5Zr0.5O2 films that had both, one-shot HSE06 differs from self-consistent HSE06 by 0.2% in the energy for each area, +0.05 eV (+0.6%) in the ionisation energy and +0.13 eV (+2.4%) in the gap."], "doubts": ["Some of these results are doubtful; see the notes after them."], "thickness_at_the_crystal's_density_nm": 2.18, "r²SCAN+rVV10_phase": "Of the 162 bonds that its middle has as cut, it has broken 0, and it has made 0 new. As vectors they lie 0.05 Å from the crystal's. The coordination there is 6.8. So it keeps its phase.", "energies": {"about": "The film's energy over that of its crystal, for the area of its two faces, so it's their mean.", "surface_energy_J_per_m2": {"r²SCAN+rVV10": 2.064, "r²SCAN": 1.817, "PBEsol": 1.703, "LDA": 1.95, "one-shot HSE06": 1.702, "spread_as_percent_of_the_main_value": 18}, "the_compound's_usual_phase": "monoclinic (P2₁/c)", "the_film's_energy_over_that_phase's_crystal_meV_per_cation": {"r²SCAN+rVV10": 433.8, "r²SCAN": 402.5, "PBEsol": 381.1, "LDA": 416.6, "one-shot HSE06": 391.9}, "its_own_crystal's_part_of_that_meV_per_cation": {"r²SCAN+rVV10": 38.7, "r²SCAN": 54.6, "PBEsol": 55.2, "LDA": 43.3, "one-shot HSE06": 66.1}, "energy_of_the_change_from_the_bare_film_eV": {"for": "each pair of charges", "r²SCAN+rVV10": -2.413, "r²SCAN": -2.22, "PBEsol": -2.233, "LDA": -2.106, "one-shot HSE06": -1.83, "methods_agree_on_the_sign": "yes"}}, "r²SCAN+rVV10_stress": {"about": "The film's stress beyond its crystal's, as the mean of its two faces. It's positive where a face would shrink, and x is along the cell's first axis.", "surface_stress_N_per_m": {"xx": -1.03, "yy": 5.19, "xy": 0.11}}, "r²SCAN+rVV10_polarisation": {"the_crystal's_bound_charge_by_formal_charges": "1.73 e on each face of the cell (38 μC/cm²), positive on the bottom", "opposite_charge_of_the_moved_ions_e": 2, "cations'_mean_shift_against_the_anions_along_x_y_and_the_normal_A": {"in_the_crystal": [0.0, -0.211, -0.197], "in_the_film's_middle": [0.0, -0.221, -0.222]}, "about_that_shift": "The film's is the crystal's, plus the mean change in each middle cation's offset from the centre of the 8 anions that are its nearest in the unstrained crystal.", "that_shift_in_the_middle_along_the_crystal's_as_percent_of_it": 108}, "levels_eV": {"the_top's_vacuum_over_the_bottom's": {"r²SCAN+rVV10": -0.65, "r²SCAN": -0.66, "PBEsol": -0.58, "LDA": -0.56}, "about_the_edges": "Against the vacuum beside each face. The film's own edges are its last filled and first empty levels, wherever in the film they lie. The crystal's edges are those of the bulk, placed by the mean potential at the middle layers' cations, so they leave out surface states and confinement.", "the_film's_own_edges": {"r²SCAN+rVV10": {"top": {"ionisation_energy": 5.59, "electron_affinity": 2.12}, "bottom": {"ionisation_energy": 6.25, "electron_affinity": 2.78}, "gap": 3.47}, "one-shot HSE06": {"top": {"ionisation_energy": 6.35, "electron_affinity": 1.67}, "bottom": {"ionisation_energy": 7.01, "electron_affinity": 2.32}, "gap": 4.69}}, "the_crystal's_edges": {"r²SCAN+rVV10": {"top": {"ionisation_energy": 6.25, "electron_affinity": 1.75}, "bottom": {"ionisation_energy": 6.91, "electron_affinity": 2.41}, "gap": 4.5}, "one-shot HSE06": {"top": {"ionisation_energy": 7.0, "electron_affinity": 1.28}, "bottom": {"ionisation_energy": 7.66, "electron_affinity": 1.93}, "gap": 5.72}}, "change_in_the_crystal's_ionisation_energy_from_the_bare_film_as_the_faces'_mean": {"r²SCAN+rVV10": -0.08, "one-shot HSE06": -0.08, "methods_agree_on_the_sign": "yes"}}, "r²SCAN+rVV10_structure": {"about": "Coordinations are Hoppe's effective ones, with their weighted bond lengths. An anion's charge is Bader's, with its hydrogens'. A face's anions are those down to 1.2 Å under its outer layer of cations.", "space_group_within_0.05_A": "P1", "its_cut_leaves_two_like_faces": false, "the_crystal": {"coordination": 6.8, "bond_A": 2.139, "bader_charge_e": 2.67, "anions": ["8 O on 3 cations at 2.11 Å, -1.33 e", "8 O on 4 cations at 2.18 Å, -1.34 e"]}, "layers_of_cations_from_the_top": {"coordination": [5.0, 6.2, 6.7, 6.8, 6.8, 6.8, 6.8, 6.8, 6.8, 6.9, 6.3, 4.8], "bond_A": [2.066, 2.122, 2.139, 2.14, 2.139, 2.14, 2.14, 2.142, 2.142, 2.148, 2.132, 2.055], "bader_charge_e": [2.59, 2.66, 2.67, 2.67, 2.67, 2.67, 2.67, 2.67, 2.67, 2.66, 2.64, 2.58]}, "spacings_between_them_A": [1.67, 1.883, 1.809, 1.825, 1.811, 1.813, 1.825, 1.812, 1.748, 1.913, 1.606], "their_changes_from_the_crystal's_percent": [-8.2, 3.6, -0.5, 0.4, -0.4, -0.3, 0.4, -0.3, -3.9, 5.2, -11.7], "each_face's_anions_and_any_foreign_ones_inside": {"top": ["3 O on 2 cations at 2.03 Å, -1.28 e", "6 O on 3 cations at 2.13 Å, -1.31 e"], "bottom": ["4 O on 2 cations at 2.00 Å, -1.26 e", "5 O on 3 cations at 2.14 Å, -1.31 e"]}, "cell_A": [[5.039, 0.0, 0.0], [0.0, 14.608, 0.0], [0.0, 0.0, 35.8]], "fractional_positions": {"O": "0.8754 0.4686 0.8042; 0.6770 0.9875 0.7919; 0.4975 0.2259 0.7859; 0.5804 0.7180 0.7830; 0.0854 0.7920 0.7794; 0.9775 0.2491 0.7761; 0.4457 0.4817 0.7746; 0.1015 0.0868 0.7541; 0.0534 0.6002 0.7511; 0.4613 0.8553 0.7315; 0.4459 0.3458 0.7302; 0.9218 0.4039 0.7294; 0.5521 0.1096 0.7284; 0.5248 0.6090 0.7268; 0.9348 0.9092 0.7268; 0.9365 0.7318 0.7024; 0.9420 0.2247 0.7000; 0.5417 0.4761 0.6802; 0.5533 0.9798 0.6784; 0.4640 0.7399 0.6776; 0.0675 0.5393 0.6767; 0.0829 0.0392 0.6765; 0.4703 0.2345 0.6759; 0.0689 0.3588 0.6510; 0.0763 0.8607 0.6506; 0.4601 0.6073 0.6296; 0.4590 0.1066 0.6274; 0.9246 0.6724 0.6269; 0.5395 0.3657 0.6261; 0.5455 0.8657 0.6254; 0.9289 0.1681 0.6253; 0.9315 0.4894 0.6003; 0.9329 0.9885 0.5992; 0.5421 0.7361 0.5780; 0.5443 0.2362 0.5779; 0.0806 0.8008 0.5758; 0.0778 0.3002 0.5757; 0.4613 0.4960 0.5756; 0.4636 0.9938 0.5743; 0.0707 0.6191 0.5495; 0.0733 0.1179 0.5486; 0.4620 0.3665 0.5275; 0.4606 0.8651 0.5264; 0.9259 0.4310 0.5254; 0.5402 0.6252 0.5246; 0.5420 0.1236 0.5241; 0.9257 0.9290 0.5239; 0.9239 0.7493 0.4996; 0.9334 0.2481 0.4988; 0.5457 0.4965 0.4767; 0.5423 0.9937 0.4757; 0.4650 0.2539 0.4744; 0.0800 0.5615 0.4741; 0.0775 0.0582 0.4735; 0.4549 0.7539 0.4726; 0.0831 0.3797 0.4502; 0.0720 0.8762 0.4464; 0.4612 0.1244 0.4260; 0.4647 0.6257 0.4251; 0.9207 0.6940 0.4245; 0.9244 0.1911 0.4240; 0.5540 0.3834 0.4237; 0.5416 0.8818 0.4211; 0.9290 0.0078 0.3970; 0.9421 0.5068 0.3962; 0.5418 0.2555 0.3763; 0.0923 0.3279 0.3760; 0.4697 0.5111 0.3742; 0.4583 0.0129 0.3721; 0.5537 0.7546 0.3717; 0.0817 0.8220 0.3691; 0.1077 0.6451 0.3547; 0.0772 0.1411 0.3494; 0.4552 0.3874 0.3259; 0.5413 0.1450 0.3232; 0.4675 0.8838 0.3220; 0.5847 0.6285 0.3212; 0.9115 0.9630 0.3203; 0.9124 0.4610 0.3190; 0.8903 0.2826 0.3097; 0.1174 0.6323 0.2847; 0.0474 0.8090 0.2827; 0.5406 0.7549 0.2743; 0.5151 0.0192 0.2739; 0.1010 0.1102 0.2728; 0.4199 0.2782 0.2727; 0.4421 0.4933 0.2713; 0.8872 0.4925 0.2409; 0.8945 0.2878 0.2405; 0.9437 0.9553 0.2339; 0.4269 0.8867 0.2256; 0.5425 0.1483 0.2249; 0.9010 0.7053 0.2219; 0.4210 0.6295 0.2185; 0.3433 0.3845 0.2029; 0.1049 0.1358 0.1958", "Hf": "0.7160 0.5851 0.7782; 0.7487 0.1201 0.7767; 0.2583 0.2213 0.7368; 0.2639 0.7233 0.7364; 0.7298 0.3457 0.6814; 0.7374 0.8482 0.6803; 0.2692 0.4777 0.6306; 0.2746 0.9769 0.6284; 0.7331 0.6077 0.5798; 0.7332 0.1064 0.5783; 0.2724 0.2369 0.5289; 0.2691 0.7370 0.5284; 0.7363 0.3668 0.4786; 0.7312 0.8646 0.4765; 0.2762 0.4950 0.4279; 0.2702 0.9942 0.4267; 0.7404 0.6253 0.3772; 0.7312 0.1259 0.3772; 0.2649 0.2585 0.3286; 0.2863 0.7492 0.3232; 0.7250 0.3830 0.2768; 0.7153 0.8933 0.2707; 0.2577 0.0328 0.2270; 0.2540 0.5051 0.2235", "Zr": "0.7216 0.3636 0.7771; 0.7498 0.8541 0.7743; 0.2600 0.4838 0.7248; 0.2666 0.9862 0.7217; 0.7338 0.6170 0.6752; 0.7364 0.1172 0.6724; 0.2708 0.7446 0.6243; 0.2693 0.2446 0.6239; 0.7357 0.3746 0.5733; 0.7370 0.8726 0.5719; 0.2685 0.5043 0.5223; 0.2674 0.0021 0.5214; 0.7343 0.6344 0.4718; 0.7367 0.1324 0.4715; 0.2699 0.2631 0.4223; 0.2688 0.7618 0.4176; 0.7368 0.3906 0.3698; 0.7374 0.8937 0.3677; 0.2628 0.5273 0.3241; 0.2649 0.0251 0.3207; 0.7333 0.1644 0.2723; 0.7411 0.6284 0.2632; 0.2442 0.7614 0.2342; 0.2486 0.2502 0.2187"}}, "notes_on_the_results": {"doubts": ["The bare film that its change counts from is only metastable, 0.32 J/m² over one that has left the phase, in r²SCAN+rVV10."]}, "run_times": ["a crystal's r²SCAN+rVV10 relaxation in VASP, with steps from PET-MAD, 2 runs (12 atoms): 255 to 281 s each on 16 vCPUs (AMD EPYC, Intel Xeon).", "a search of the faces with the learned potential PET-MAD, 5 runs (72 to 144 atoms): 442 to 1,032 s each on 16 vCPUs (AMD EPYC).", "a film's r²SCAN+rVV10 relaxation in VASP, with steps from PET-MAD, 8 runs (144 atoms): 1,364 to 3,182 s each on 32 vCPUs (AMD EPYC, Intel Xeon).", "relaxations with the learned potential PET-MAD, 6 runs (72 to 144 atoms): 77 to 308 s each on 8 vCPUs (AMD EPYC).", "a film's single points in VASP, in r²SCAN+rVV10, r²SCAN, PBEsol and the LDA, with Bader's charges by critic2 (144 atoms): 6,667 s on 32 vCPUs (Intel Xeon).", "a film's one-shot HSE06 single point in VASP, after one in r²SCAN+rVV10 (144 atoms): 3,206 s on 32 vCPUs (AMD EPYC).", "a crystal's single points in VASP, in r²SCAN+rVV10, r²SCAN, PBEsol and the LDA, with Bader's charges by critic2, 3 runs (12 to 24 atoms): 169 to 322 s each on 16 vCPUs (AMD EPYC).", "a crystal's one-shot HSE06 single point in VASP, after one in r²SCAN+rVV10 (24 atoms): 235 s on 16 vCPUs (AMD EPYC).", "a crystal's one-shot HSE06 single point in VASP, after one in r²SCAN+rVV10, 3 runs (12 atoms): 174 to 288 s each on 8 vCPUs (AMD EPYC).", "a film's r²SCAN+rVV10 relaxation in VASP, with steps from PET-MAD, 8 runs (72 atoms): 1,046 to 6,601 s each on 16 vCPUs (AMD EPYC, Intel Xeon).", "a film's single points in VASP, in r²SCAN+rVV10, r²SCAN, PBEsol and the LDA, with Bader's charges by critic2 (72 atoms): 1,268 s on 16 vCPUs (AMD EPYC).", "a film's one-shot HSE06 single point in VASP, after one in r²SCAN+rVV10 (72 atoms): 2,236 s on 16 vCPUs (Intel Xeon).", "a crystal's single points in VASP, in r²SCAN+rVV10, r²SCAN, PBEsol and the LDA, with Bader's charges by critic2 (12 atoms): 143 s on 8 vCPUs (Intel Xeon)."]}